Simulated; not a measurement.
{"formula": "AlTi7N8", "space_group": "Fm-3m", "property": "dilute substitutional solute", "of": {"solute": "S"}, "method": {"name": "r²SCAN supercell, relaxed in a fixed cell and corrected for its strain", "program": "dft", "known_error": "In pure non-magnetic metals, plain r²SCAN missed 22 measured heats of solution by 0.13 eV on average and up to 0.5, 32 changes of volume by 0.6 Å³ and up to 3.8, with transition metals' the worst, and 18 bindings with a vacancy by 0.07 eV and up to 0.2, and all three heats at saturation were 0.3 to 0.7 eV too high; no compound was checked."}, "notes": ["One atom of S took the place of one of N or Al or Ti in a supercell of 96 atoms that repeats every 10.3 Å, and the atoms were relaxed in the fixed cell. Each of five unlike sites was calculated.", "No site between the atoms was calculated. Each relaxation kept its starting symmetry, so a lower form with less would have been missed. Zero-point motion and the entropy of vibrations are left out.", "An element's sites are numbered in the order in which the structure lists them."], "structure": {"cell": {"a": 8.427}, "sites": [["Al", "4a", 0, 0, 0], ["Ti", "4b", 0.5, 0.5, 0.5], ["Ti", "24d", 0, 0.25, 0.25], ["N", "8c", 0.25, 0.25, 0.25], ["N", "24e", 0.2422, 0, 0]], "relaxed_in": "r²SCAN", "starting_structure": "an ordered model of a disordered alloy, made by putting other elements into a structure from the Materials Project or the Crystallography Open Database and relaxing it with the learned potential PET-OMat"}, "values": {"replaces": "N", "site": ["N", "24e", 0.2422, 0, 0], "heat_of_solution_from_its_element_eV": 0.36, "chemical_potential_of_the_replaced_atom_for_that_heat_from_its_element_eV": -2.84, "heat_of_solution_at_saturation_eV": 2.62, "change_of_volume_Å3_per_solute_atom": 11.2}, "ground_state": {"method": "r²SCAN", "program": "dft", "energy_above_hull_meV_per_atom": 72, "magnetic_order": "none"}, "notes_on_the_results": {"notes": ["Its heat of solution on N2 is 0.36 eV, counted from orthorhombic S₈ (space group Fddd). That is for the growth of the host that favours the solute most, with a chemical potential, counted from the element at 0 K, of −2.84 eV for N, in equilibrium with solid TiN from the Materials Project and solid AlTi₄N₃ from the Materials Project. It would be 0.58 eV on N1, 6.22 eV on Al, 6.92 eV on Ti2 and 7.36 eV on Ti1, in the growth that favours each. So those differences aren't site preferences. In a growth in which the host is poorest in N, the S prefers the site of N2 to that of Al by 7.67 eV. In a growth in which the host is poorest in Al, the S prefers the site of N2 to that of Al by 4.05 eV. In a growth in which the host is poorest in Ti, the S prefers the site of N2 to that of Al by 4.05 eV. At saturation the heat on N2 is 2.62 eV, with chemical potentials, counted from the elements at 0 K, of −1.74 eV for S and −2.32 eV for N, in equilibrium with solid AlN from the Materials Project and solid TiS from the Materials Project. The higher that is, the less dissolves. The host lies 72 meV per atom above its competing phases, which set the chemical potentials. Its own atoms' are on average that much higher, and one element's may be several times that, which would shift the heats.", "Relaxing moves the nearest atoms: 1 Al by 0.19 Å outwards; 5 Ti by 0.20 Å outwards on average. By the cell's stress and the host's bulk modulus, each atom of S would swell the crystal by 11.2 Å³, or 120% of a mean atom's volume. For the fixed cell's strain, 0.08 eV has been taken off its energy there. For so large a misfit, larger cells changed the heats by up to 0.2 eV in our tests. No moment was put on the solute."]}, "run_times": {"this_property": ["Choice of a supercell: 2 s on 16 vCPUs (AMD EPYC).", "r²SCAN single point, 3 runs (16 atoms, 1,152 k-points): 58 to 66 s each on 4 vCPUs (AMD EPYC), summing to 3.0 min.", "r²SCAN single point, 10 runs (96 atoms): from 71 s (3×3×3 k-mesh, spin-polarised) to 6.2 min (192 k-points) on 16 vCPUs (AMD EPYC), summing to 29 min.", "r²SCAN relaxation in a fixed cell, 10 runs (96 atoms, 3×3×3 k-mesh): from 44 s (4 steps) to 2.5 min (8 steps) on 16 vCPUs (AMD EPYC), summing to 14 min.", "Together these used 12 vCPU-hours.", "Its runs, timed or not, include those on the perfect crystal, but not any shared ones behind its elements' energies and its competing phases."]}}